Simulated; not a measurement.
{"formula": "La2TiVO6", "space_group": "P2_1/c", "property": "orbital make-up of the electronic states", "method": {"name": "r²SCAN+U (U = 1.4 eV on Ti and 1 eV on V), with Löwdin's projections of the states", "program": "our DFT code", "known_error": "In our tests on eleven compounds of Cr to Ni, VASP's U, which acts on other orbitals than our DFT code's, gave the d states 1 to 9 points more of the valence edge, in one made the lowest empty state another band's, and moved the d states' centre up by up to 0.4 eV and the anion's p down by up to 0.6 in the five where those were compared, while another choice of orbitals often changes a share by 10 to 60% of itself."}, "notes": ["Our DFT code projects the states on free atoms' orbitals, made orthogonal by Löwdin's method, and our own script averages over energy, so counts and shares are approximate.", "A shell's centre is the mean energy of the middle 80% of its filled states, over all its element's atoms, and its marks are the means around their 10% and 90% points. Its count includes its share of the bonds, so a formally empty shell has one too.", "What a shell has below the lowest energy that is counted, as in the 2s bands of N, O and F, is left out, so its count can be short.", "Energies are from the valence-band top, and states are counted down to −12 eV. A shell may have gaps between its marks, so its centre is a mean and needn't be a level. Weight in a distant band can pull a mark far out, and the centre too.", "The U lowers the filled states of the shell that it acts on and raises the empty ones, so these figures depend on its size.", "The shares of the highest filled and the lowest empty state are means over any states that are degenerate with them. Those within 0.3 eV can differ, since a flatter band nearby can outweigh that state.", "The rest of the states lies in shells that aren't named, such as most elements' outer s, or in no orbital, as between the atoms. Most metals' empty p shells aren't projected on, so their neighbours' counts and shares take in part of that weight.", "The d shell of La is wide enough to take in part of the neighbours' states, so its weight in the filled states can be too high.", "The f shell of La is empty in the free atom, so its count is mixed in from other states, and its weight in the filled states depends much on the projection.", "r²SCAN puts the empty f levels of La too low, so their share of the lowest empty states can be too high.", "The remaining notes are on the crystal's structure and ground state.", "In our tests on oxides, the gap in r²SCAN with a U missed measured ones by 0.5 eV on average, and was about as often too wide as too narrow.", "r²SCAN+U can choose the wrong magnetic order, or give one to a crystal that really has none."], "caution": "The crystal's structure or ground state is in some doubt; see the notes after the results.", "structure": {"cell": {"a": 5.577, "b": 5.636, "c": 9.668, "beta": 125.15}, "sites": [["La", "4e", 0.2431, 0.0389, 0.7506], ["Ti", "2a", 0, 0, 0], ["V", "2d", 0.5, 0, 0.5], ["O", "4e", 0.1579, 0.2184, 0.4562], ["O", "4e", 0.2396, 0.7032, 0.4586], ["O", "4e", 0.3223, 0.0203, 0.2419]], "relaxed_in": "r²SCAN+U (U = 1.4 eV on Ti and 1 eV on V)", "starting_structure": "a calculated one from the Alexandria database"}, "values": {"filled_shells": {"La 5d": {"electrons_per_atom": 1.1, "centre_eV": -5.32, "lower_mark_eV": -6.5, "upper_mark_eV": -3.6}, "La 4f": {"electrons_per_atom": 0.2, "centre_eV": -4.21, "lower_mark_eV": -5.9, "upper_mark_eV": -1.4}, "Ti 3d": {"electrons_per_atom": 1.9, "centre_eV": -5.59, "lower_mark_eV": -6.6, "upper_mark_eV": -2.2}, "V 3d": {"electrons_per_atom": 3.4, "centre_eV": -1.48, "lower_mark_eV": -5.7, "upper_mark_eV": -0.1}, "O 2p": {"electrons_per_atom": 4.9, "centre_eV": -4.82, "lower_mark_eV": -6.3, "upper_mark_eV": -3.4}}, "shares_within_0.3_eV_of_the_valence_band_top_percent": {"V 3d": 78, "O 2p": 12, "Ti 3d": 5, "La 5d": 2, "La 4f": 2, "the rest": 1}, "shares_within_0.3_eV_of_the_conduction_band_bottom_percent": {"Ti 3d": 68, "O 2p": 11, "La 4f": 7, "La 5d": 7, "V 3d": 6, "the rest": 2}, "shares_of_the_highest_filled_state_percent": {"V 3d": 78, "O 2p": 16, "La 4f": 2, "La 5d": 1, "Ti 3d": 1, "the rest": 1}, "shares_of_the_lowest_empty_state_percent": {"Ti 3d": 69, "La 5d": 11, "O 2p": 10, "La 4f": 7, "the rest": 3}}, "ground_state": {"method": "r²SCAN+U", "program": "our DFT code", "energy_above_hull_meV_per_atom": 0, "magnetic_order": "antiferromagnetic"}, "notes_on_the_results": {"notes": ["The remaining notes are on the crystal's structure and ground state.", "The lowest calculated mixture of competing phases rests on the fitted energy of V, with which that metal's compounds are usually off by 0.1 eV for each of its atoms, and seldom by over 0.3. Alloys and other metal-rich compounds of V are left out in r²SCAN+U, and one of them might lower the mixture."]}, "run_times": {"this_property": ["Our DFT code, r²SCAN+U single point with density of states (20 atoms, 100 k-points, 700-point k-mesh for the density of states, spin-polarised): 3.5 min on 16 vCPUs (AMD EPYC)."]}}